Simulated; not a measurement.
{"formula": "V5Rh4Pd", "space_group": "P4/mmm", "property": "plasma frequency and Fermi velocity", "method": {"name": "r²SCAN", "program": "The DFT code and BoltzTraP2 26.3.1", "known_error": "In our tests on 28 metals, its plasma frequencies missed the measured ones by 13% in the median and were mostly too high, most of all in the magnets Fe and FeSn, at 1.7 and 2.6 times the measured."}, "notes": ["BoltzTraP2 interpolated the bands from 1296 irreducible k-points. The sums over the Fermi surface are at 300 K, without spin–orbit coupling. The plasma frequency is Drude's, unscreened. All electrons are taken to have one mean free path λ, which isn't calculated. Correlations that make electrons heavier are left out.", "These are the figures of the magnetic order that is given, and can change much with that order.", "The remaining notes are on the crystal's structure and ground state.", "r²SCAN can give a metal moments that are too large, or that the real one lacks, and can choose the wrong order."], "values": {"plasma_frequency_eV": 5.1, "rms_fermi_velocity_1e5_m_per_s": 3.91, "resistivity_times_mean_free_path_1e-16_ohm_m2": 8.01, "lowest_plasma_frequency_eV": 4.4, "highest_plasma_frequency_eV": 5.42, "resistivity_times_mean_free_path_along_best_axis_1e-16_ohm_m2": 6.87, "resistivity_times_mean_free_path_along_worst_axis_1e-16_ohm_m2": 12.0}, "structure": {"cell": {"a": 2.717, "c": 18.395}, "sites": [["V", "1a", 0, 0, 0], ["V", "2g", 0, 0, 0.1975], ["V", "2g", 0, 0, 0.3943], ["Rh", "2h", 0.5, 0.5, 0.0982], ["Rh", "2h", 0.5, 0.5, 0.2953], ["Pd", "1d", 0.5, 0.5, 0.5]], "relaxed_in": "r²SCAN", "starting_structure": "a calculated one from the Alexandria database"}, "ground_state": {"method": "r²SCAN", "program": "dft", "energy_above_hull_meV_per_atom": 50, "magnetic_order": "antiferromagnetic"}, "notes_on_the_results": {"notes": ["The plasma frequency is 5.42 eV in the ab plane and 4.40 along c, with a root mean square of 5.10. On their own k-mesh, these sums have 0.89 states per eV and atom at the Fermi level.", "The resistivity times λ is 6.87 × 10⁻¹⁶ Ω m² in the ab plane and 12.0 along c, with a harmonic mean of 8.01."]}, "run_times": {"this_property": ["r²SCAN single point with band energies, 18 runs (20 atoms, 392 k-points, spin-polarised): from 43 s (bands at 44 k-points) to 1.9 min (bands at 259 k-points) on 16 vCPUs (AMD EPYC), summing to 26 min.", "BoltzTraP2, band interpolation and Boltzmann transport, 5 runs (20 atoms): from 8 s (44 bands, 44 irreducible k-points) to 30 s (42 bands, 1,296 irreducible k-points) on 4 vCPUs (AMD EPYC), summing to 76 s.", "Together these used 7.0 vCPU-hours."]}}